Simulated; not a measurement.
{"material": "amorphous Nd₀.₈B₀.₂O₁.₂₉N₀.₁₄ on Ge", "family": "amorphous insulators on silicon, germanium and other cubic channels", "design": {"channel": "Ge", "host": "Nd", "guest": "B", "share": 0.2, "nitrogen": 0.1}, "what": "one periodic stack of amorphous Nd₀.₈B₀.₂O₁.₂₉N₀.₁₄ and Ge(001), with two interfaces", "formula": "Nd40B10Ge88N8O79", "method": "A stack is periodic, with two abrupt interfaces on Ge(001), and has no native oxide, interlayer, hydrogen or fixed charge. The insulator has just enough extra anions to take the electrons of the faces' cut bonds. The insulator was melted and quenched between the faces by the learned potential PET-MAD, with every mass set to 25 u, under restraints that keep the channel whole, its back bonds free of anions, the anions apart and the film unpolarised. Then r²SCAN relaxed it for up to about eight steps at one k-point, with the channel's inner planes held, and lined up the two sides by the potentials at their atoms. The insulator's edges are medians over 6 cells of the glass alone, which PET-MAD quenched and r²SCAN relaxed. They are from PBE0 with 1/ε∞ of exact exchange, in one snapshot of PET-MAD's zero-point and 300 K vibrations. The channel's edges are HSE06's at r²SCAN's lattice, with the valence edge raised as spin–orbit coupling raises r²SCAN's. The code is our DFT code, but for the channel's lattice and spin–orbit shift and the glass's ε∞, which are VASP's.", "check_against_measurements": {"summary": "This method failed its check, against internal photoemission from one group on 12 channels and photoemission from seven groups on silicon. Between channels, a change in the insulator's conduction edge over the channel's valence edge was 0.68 eV off (root mean square), where 0.5 was allowed and predicting no change gives 0.70. A change of insulator was 0.69 eV off for electrons, against 0.64, and 0.87 for holes, against 0.92. Without silica, both were about twice as far off as predicting no change. Against internal photoemission, the conduction edges of insulators other than silica lay 0.5 eV too low on silicon, on average, and 0.5 eV too high on germanium. Barriers for holes were 0.7 eV too high on average, and Al₂O₃'s and HfO₂'s on silicon 0.9 to 2.3 eV too high. Nine of the alloy channels weren't compared, SiGe among them. The channel's gap, which the barrier for electrons subtracts, is unchecked, as are the density, the permittivity and the bonds.", "properties": {}}, "known_limit": "Where our DFT code holds a lanthanide's 4f shell in the core, it uses pslibrary's PAW files with an added f projector. That projector was set by agreement with VASP, so a repeat in VASP isn't wholly independent.", "caveats": ["The potential feels no long-range field, and it sets where the ions near the interface end up, and so the interface's dipole. Melting eight pairs again in r²SCAN moved their mean barriers by up to 0.7 eV, and the standard errors leave that out.", "A stack has a gap if r²SCAN gives it over 0.3 eV at its one k-point. The others are averaged in, and the mean is unsound if they are the majority.", "The learned potential treated Nd as La. DFT has Nd with its 4f shell in the core, so the edges leave out any 4f levels.", "By our own rule, a cell is partly crystallised if its cations' strongest Bragg peak is over half a perfect crystal's. Glassy ones have 0.15 to 0.4 of it, and some lie between.", "The hybrid's gaps of these glasses can miss those of real films by about 2 eV either way. Silica's is 9.9 eV against a measured 8.9 (Afanas'ev and Stesmans, 2000)."], "this_stack": {"electron_barrier_ev": null, "hole_barrier_ev": null, "r2scan_gap_at_one_k_point_ev": 0.032}, "mean_of_all_stacks": {"electron_barrier_ev": null, "hole_barrier_ev": null, "percent_with_a_gap": 40.0}, "partly_crystallised": false, "strongest_bragg_peak_of_the_cations": 0.339, "mean_atom_of_the_channel_faces": {"bonds_to_insulator_anions": 1.75, "bonds_to_insulator_cations": 0.0, "bonds_along_the_face": 0.125, "share_with_under_four_bonds": 0.125}, "largest_force_left_ev_angstrom": 0.346, "quench_ps": 13.8, "structure_from_learned_potential": {"lattice_angstrom": [[11.361, 0.0, 0.0], [0.0, 11.361, 0.0], [0.0, 0.0, 33.405]], "sites_fractional": [["Ge", 0.9717, 0.9833, 0.4252], ["Ge", 0.2782, 0.2648, 0.427], ["Ge", 0.0256, 0.5406, 0.4269], ["Ge", 0.2353, 0.7431, 0.4356], ["Ge", 0.5137, 0.0056, 0.4348], ["Ge", 0.7275, 0.2277, 0.4199], ["Ge", 0.4667, 0.4951, 0.4233], ["Ge", 0.7741, 0.7785, 0.4194], ["Ge", 0.1273, 0.3791, 0.3861], ["Ge", 0.3876, 0.1181, 0.3855], ["Ge", 0.1265, 0.8743, 0.3861], ["Ge", 0.3572, 0.6375, 0.3827], ["Ge", 0.6162, 0.3805, 0.3828], ["Ge", 0.8739, 0.1222, 0.3796], ["Ge", 0.6187, 0.8846, 0.3826], ["Ge", 0.8828, 0.6318, 0.38], ["Ge", 0.0032, 0.2542, 0.3416], ["Ge", 0.2507, 0.0011, 0.3429], ["Ge", 0.0064, 0.7558, 0.3394], ["Ge", 0.2474, 0.4996, 0.3405], ["Ge", 0.4987, 0.2494, 0.3404], ["Ge", 0.7477, 0.9987, 0.3388], ["Ge", 0.4989, 0.7503, 0.3414], ["Ge", 0.7516, 0.5011, 0.3413], ["Ge", 0.125, 0.125, 0.2976], ["Ge", 0.375, 0.375, 0.2976], ["Ge", 0.125, 0.625, 0.2976], ["Ge", 0.375, 0.875, 0.2976], ["Ge", 0.625, 0.125, 0.2976], ["Ge", 0.875, 0.375, 0.2976], ["Ge", 0.625, 0.625, 0.2976], ["Ge", 0.875, 0.875, 0.2976], ["Ge", 0.0, 0.0, 0.2551], ["Ge", 0.25, 0.25, 0.2551], ["Ge", 0.0, 0.5, 0.2551], ["Ge", 0.25, 0.75, 0.2551], ["Ge", 0.5, 0.0, 0.2551], ["Ge", 0.75, 0.25, 0.2551], ["Ge", 0.5, 0.5, 0.2551], ["Ge", 0.75, 0.75, 0.2551], ["Ge", 0.125, 0.375, 0.2126], ["Ge", 0.375, 0.125, 0.2126], ["Ge", 0.125, 0.875, 0.2126], ["Ge", 0.375, 0.625, 0.2126], ["Ge", 0.625, 0.375, 0.2126], ["Ge", 0.875, 0.125, 0.2126], ["Ge", 0.625, 0.875, 0.2126], ["Ge", 0.875, 0.625, 0.2126], ["Ge", 0.0, 0.25, 0.17], ["Ge", 0.25, 0.0, 0.17], ["Ge", 0.0, 0.75, 0.17], ["Ge", 0.25, 0.5, 0.17], ["Ge", 0.5, 0.25, 0.17], ["Ge", 0.75, 0.0, 0.17], ["Ge", 0.5, 0.75, 0.17], ["Ge", 0.75, 0.5, 0.17], ["Ge", 0.125, 0.125, 0.1275], ["Ge", 0.375, 0.375, 0.1275], ["Ge", 0.125, 0.625, 0.1275], ["Ge", 0.375, 0.875, 0.1275], ["Ge", 0.625, 0.125, 0.1275], ["Ge", 0.875, 0.375, 0.1275], ["Ge", 0.625, 0.625, 0.1275], ["Ge", 0.875, 0.875, 0.1275], ["Ge", 0.0037, 0.9972, 0.0841], ["Ge", 0.2527, 0.2523, 0.082], ["Ge", 0.0003, 0.5, 0.0832], ["Ge", 0.2493, 0.7558, 0.083], ["Ge", 0.4994, 0.9983, 0.0828], ["Ge", 0.7537, 0.2516, 0.0858], ["Ge", 0.4997, 0.4963, 0.0866], ["Ge", 0.7544, 0.7528, 0.0842], ["Ge", 0.1249, 0.3784, 0.0388], ["Ge", 0.383, 0.1292, 0.0381], ["Ge", 0.1289, 0.8845, 0.0369], ["Ge", 0.3872, 0.6304, 0.0448], ["Ge", 0.6312, 0.3794, 0.0445], ["Ge", 0.8852, 0.1326, 0.045], ["Ge", 0.631, 0.8759, 0.0403], ["Ge", 0.8811, 0.632, 0.04], ["Ge", 0.0156, 0.2324, 0.996], ["Ge", 0.2316, 0.0381, 0.9938], ["Ge", 0.0155, 0.7437, 0.9928], ["Ge", 0.2462, 0.5266, 0.0018], ["Ge", 0.5403, 0.2363, 0.9987], ["Ge", 0.75, 0.0241, 0.0031], ["Ge", 0.5587, 0.6972, 0.0049], ["Ge", 0.7189, 0.5362, 0.0038], ["Nd", 0.0954, 0.8628, 0.7336], ["Nd", 0.3596, 0.9428, 0.6756], ["N", 0.3299, 0.8777, 0.5399], ["Nd", 0.7304, 0.5008, 0.4832], ["O", 0.2847, 0.4311, 0.6004], ["O", 0.2252, 0.2169, 0.4731], ["B", 0.9174, 0.0675, 0.5473], ["Nd", 0.4112, 0.5574, 0.634], ["O", 0.5925, 0.6363, 0.8134], ["O", 0.707, 0.0921, 0.8829], ["O", 0.831, 0.3397, 0.6508], ["O", 0.5926, 0.4654, 0.5903], ["O", 0.3775, 0.3794, 0.4455], ["Nd", 0.0269, 0.8098, 0.6225], ["Nd", 0.9749, 0.4025, 0.8251], ["O", 0.215, 0.8491, 0.8017], ["Nd", 0.6401, 0.2748, 0.6395], ["Nd", 0.0518, 0.7568, 0.8366], ["O", 0.8304, 0.9761, 0.9627], ["O", 0.8359, 0.4625, 0.7789], ["O", 0.2946, 0.4978, 0.953], ["B", 0.2082, 0.2906, 0.8063], ["Nd", 0.026, 0.2856, 0.4878], ["O", 0.1193, 0.0395, 0.7675], ["O", 0.2996, 0.9698, 0.9505], ["O", 0.9976, 0.2675, 0.7662], ["O", 0.9118, 0.8608, 0.7787], ["O", 0.447, 0.6769, 0.8798], ["O", 0.0717, 0.6663, 0.7718], ["O", 0.7277, 0.6956, 0.4611], ["O", 0.7964, 0.5941, 0.5358], ["O", 0.0059, 0.9664, 0.8628], ["O", 0.745, 0.0826, 0.6317], ["N", 0.1298, 0.142, 0.9733], ["Nd", 0.3271, 0.7538, 0.9253], ["O", 0.1883, 0.4114, 0.807], ["B", 0.3227, 0.0073, 0.9088], ["O", 0.0504, 0.8028, 0.5226], ["O", 0.2912, 0.1216, 0.8975], ["O", 0.5997, 0.8861, 0.6652], ["Nd", 0.4666, 0.7367, 0.5078], ["O", 0.7857, 0.1231, 0.7665], ["Nd", 0.6951, 0.1719, 0.5175], ["O", 0.383, 0.2065, 0.5659], ["Nd", 0.3452, 0.5607, 0.8333], ["O", 0.2871, 0.2376, 0.7811], ["O", 0.3491, 0.1313, 0.6969], ["Nd", 0.3459, 0.3908, 0.5305], ["Nd", 0.3107, 0.2478, 0.6353], ["O", 0.5142, 0.7061, 0.9551], ["O", 0.4751, 0.7244, 0.6793], ["O", 0.2405, 0.5888, 0.6708], ["O", 0.4777, 0.0014, 0.8054], ["N", 0.3635, 0.9208, 0.8826], ["Nd", 0.9307, 0.181, 0.6255], ["O", 0.0294, 0.0634, 0.4662], ["O", 0.6567, 0.1386, 0.9823], ["Nd", 0.448, 0.3058, 0.7321], ["Nd", 0.8211, 0.9183, 0.8974], ["B", 0.3078, 0.8078, 0.7794], ["O", 0.5163, 0.2998, 0.9519], ["O", 0.1439, 0.3675, 0.8985], ["B", 0.6297, 0.39, 0.5613], ["O", 0.6427, 0.1974, 0.7021], ["O", 0.3321, 0.5977, 0.5325], ["Nd", 0.0652, 0.5423, 0.9184], ["Nd", 0.1983, 0.5226, 0.7364], ["O", 0.1412, 0.4035, 0.524], ["Nd", 0.8299, 0.7964, 0.5181], ["B", 0.3092, 0.8487, 0.5773], ["Nd", 0.9552, 0.0886, 0.8045], ["O", 0.7163, 0.8253, 0.7549], ["O", 0.9113, 0.2354, 0.8614], ["B", 0.7895, 0.8657, 0.7848], ["O", 0.7175, 0.3084, 0.5698], ["Nd", 0.6559, 0.9251, 0.5947], ["O", 0.7259, 0.417, 0.8709], ["Nd", 0.1201, 0.6068, 0.533], ["Nd", 0.6401, 0.1133, 0.8158], ["Nd", 0.54, 0.8313, 0.8447], ["Nd", 0.1505, 0.9624, 0.5139], ["Nd", 0.5275, 0.6744, 0.7476], ["O", 0.8144, 0.0067, 0.5398], ["N", 0.1348, 0.6281, 0.4512], ["O", 0.2796, 0.8196, 0.613], ["O", 0.9718, 0.7708, 0.6862], ["Nd", 0.0713, 0.1741, 0.9004], ["O", 0.9698, 0.5844, 0.8607], ["O", 0.242, 0.3522, 0.7041], ["O", 0.9456, 0.4757, 0.4668], ["N", 0.8665, 0.8825, 0.4456], ["Nd", 0.6448, 0.4447, 0.8079], ["O", 0.6258, 0.8193, 0.5334], ["B", 0.5604, 0.774, 0.6555], ["O", 0.4571, 0.4317, 0.8675], ["O", 0.395, 0.7479, 0.7983], ["Nd", 0.2891, 0.0469, 0.8207], ["O", 0.5531, 0.2756, 0.7909], ["O", 0.9162, 0.1868, 0.5385], ["O", 0.7913, 0.2846, 0.4643], ["O", 0.5832, 0.3824, 0.5229], ["O", 0.014, 0.0205, 0.5662], ["O", 0.5528, 0.0844, 0.5562], ["O", 0.1953, 0.6585, 0.88], ["O", 0.1618, 0.9617, 0.6771], ["Nd", 0.782, 0.6055, 0.6068], ["O", 0.1419, 0.6404, 0.9846], ["Nd", 0.8426, 0.316, 0.7251], ["Nd", 0.35, 0.3326, 0.9125], ["O", 0.999, 0.4882, 0.7065], ["Nd", 0.094, 0.4739, 0.643], ["O", 0.1082, 0.2552, 0.6414], ["N", 0.6184, 0.4663, 0.7287], ["O", 0.9406, 0.2789, 0.9521], ["O", 0.8303, 0.8029, 0.5948], ["O", 0.5242, 0.5637, 0.4655], ["O", 0.978, 0.7492, 0.9425], ["Nd", 0.1369, 0.1798, 0.7167], ["B", 0.6768, 0.5266, 0.701], ["B", 0.4545, 0.1152, 0.5779], ["O", 0.6936, 0.7685, 0.8888], ["O", 0.7494, 0.9161, 0.8199], ["O", 0.4625, 0.3668, 0.6594], ["O", 0.7404, 0.4914, 0.9543], ["O", 0.3125, 0.8241, 0.7387], ["O", 0.3934, 0.521, 0.7631], ["N", 0.0176, 0.6187, 0.5988], ["N", 0.7386, 0.6018, 0.6791], ["Nd", 0.6261, 0.587, 0.9019], ["O", 0.6258, 0.1256, 0.4448], ["O", 0.1475, 0.2162, 0.8326], ["Nd", 0.7526, 0.2691, 0.9146], ["Nd", 0.8872, 0.6408, 0.7332], ["Nd", 0.7438, 0.0247, 0.7035], ["O", 0.5841, 0.7257, 0.6186], ["O", 0.9264, 0.1304, 0.6926], ["O", 0.4378, 0.0658, 0.6153]]}, "structure_after_r2scan": {"lattice_angstrom": [[11.361, 0.0, 0.0], [0.0, 11.361, 0.0], [0.0, 0.0, 33.405]], "sites_fractional": [["Ge", 0.9706, 0.9859, 0.4293], ["Ge", 0.2772, 0.273, 0.43], ["Ge", 0.0202, 0.5318, 0.4289], ["Ge", 0.2247, 0.7321, 0.4321], ["Ge", 0.5101, 0.0027, 0.4384], ["Ge", 0.7225, 0.2256, 0.4256], ["Ge", 0.4715, 0.4951, 0.4244], ["Ge", 0.7832, 0.7737, 0.4244], ["Ge", 0.1274, 0.3785, 0.3856], ["Ge", 0.3862, 0.1206, 0.3872], ["Ge", 0.1222, 0.8813, 0.386], ["Ge", 0.3627, 0.6337, 0.3822], ["Ge", 0.6181, 0.3779, 0.3845], ["Ge", 0.8701, 0.1239, 0.3827], ["Ge", 0.6212, 0.8804, 0.3858], ["Ge", 0.8835, 0.6296, 0.3803], ["Ge", 0.0006, 0.2523, 0.3421], ["Ge", 0.2525, 0.0032, 0.343], ["Ge", 0.007, 0.755, 0.3402], ["Ge", 0.2469, 0.4998, 0.3407], ["Ge", 0.4982, 0.2489, 0.3414], ["Ge", 0.747, 0.9967, 0.3408], ["Ge", 0.5015, 0.7521, 0.3418], ["Ge", 0.7512, 0.5, 0.3417], ["Ge", 0.125, 0.125, 0.2976], ["Ge", 0.375, 0.375, 0.2976], ["Ge", 0.125, 0.625, 0.2976], ["Ge", 0.375, 0.875, 0.2976], ["Ge", 0.625, 0.125, 0.2976], ["Ge", 0.875, 0.375, 0.2976], ["Ge", 0.625, 0.625, 0.2976], ["Ge", 0.875, 0.875, 0.2976], ["Ge", 0.0, 0.0, 0.2551], ["Ge", 0.25, 0.25, 0.2551], ["Ge", 0.0, 0.5, 0.2551], ["Ge", 0.25, 0.75, 0.2551], ["Ge", 0.5, 0.0, 0.2551], ["Ge", 0.75, 0.25, 0.2551], ["Ge", 0.5, 0.5, 0.2551], ["Ge", 0.75, 0.75, 0.2551], ["Ge", 0.125, 0.375, 0.2126], ["Ge", 0.375, 0.125, 0.2126], ["Ge", 0.125, 0.875, 0.2126], ["Ge", 0.375, 0.625, 0.2126], ["Ge", 0.625, 0.375, 0.2126], ["Ge", 0.875, 0.125, 0.2126], ["Ge", 0.625, 0.875, 0.2126], ["Ge", 0.875, 0.625, 0.2126], ["Ge", 0.0, 0.25, 0.17], ["Ge", 0.25, 0.0, 0.17], ["Ge", 0.0, 0.75, 0.17], ["Ge", 0.25, 0.5, 0.17], ["Ge", 0.5, 0.25, 0.17], ["Ge", 0.75, 0.0, 0.17], ["Ge", 0.5, 0.75, 0.17], ["Ge", 0.75, 0.5, 0.17], ["Ge", 0.125, 0.125, 0.1275], ["Ge", 0.375, 0.375, 0.1275], ["Ge", 0.125, 0.625, 0.1275], ["Ge", 0.375, 0.875, 0.1275], ["Ge", 0.625, 0.125, 0.1275], ["Ge", 0.875, 0.375, 0.1275], ["Ge", 0.625, 0.625, 0.1275], ["Ge", 0.875, 0.875, 0.1275], ["Ge", 0.0019, 0.9978, 0.084], ["Ge", 0.2498, 0.2516, 0.082], ["Ge", 0.9983, 0.4996, 0.0833], ["Ge", 0.2472, 0.7546, 0.0831], ["Ge", 0.4989, 0.9971, 0.0826], ["Ge", 0.7515, 0.2515, 0.0855], ["Ge", 0.4981, 0.4956, 0.0868], ["Ge", 0.7518, 0.7547, 0.0836], ["Ge", 0.1173, 0.3735, 0.0383], ["Ge", 0.3776, 0.125, 0.0386], ["Ge", 0.1231, 0.88, 0.0368], ["Ge", 0.3788, 0.6247, 0.0453], ["Ge", 0.6262, 0.3766, 0.0442], ["Ge", 0.8767, 0.1263, 0.0442], ["Ge", 0.6252, 0.874, 0.0382], ["Ge", 0.8732, 0.6259, 0.0404], ["Ge", 0.006, 0.2241, 0.9946], ["Ge", 0.2249, 0.0332, 0.9935], ["Ge", 0.0099, 0.7332, 0.9936], ["Ge", 0.2383, 0.5216, 0.0009], ["Ge", 0.5309, 0.2339, 0.9989], ["Ge", 0.743, 0.0226, 0.9987], ["Ge", 0.5447, 0.6935, 0.0044], ["Ge", 0.707, 0.5363, 0.003], ["Nd", 0.0765, 0.8485, 0.7341], ["Nd", 0.3377, 0.9139, 0.6727], ["N", 0.3126, 0.8385, 0.5359], ["Nd", 0.7257, 0.4906, 0.4876], ["O", 0.2683, 0.3968, 0.6025], ["O", 0.2214, 0.2366, 0.4771], ["B", 0.9112, 0.0565, 0.5494], ["Nd", 0.3947, 0.5337, 0.6307], ["O", 0.5571, 0.6044, 0.8178], ["O", 0.6917, 0.0795, 0.8776], ["O", 0.8714, 0.3185, 0.6442], ["O", 0.5951, 0.4676, 0.5954], ["O", 0.3776, 0.3864, 0.4475], ["Nd", 0.0213, 0.7929, 0.6287], ["Nd", 0.9774, 0.3827, 0.8236], ["O", 0.2015, 0.8346, 0.8007], ["Nd", 0.6665, 0.2931, 0.6389], ["Nd", 0.0391, 0.7435, 0.8332], ["O", 0.815, 0.9799, 0.9562], ["O", 0.8327, 0.4445, 0.7779], ["O", 0.2813, 0.4894, 0.9521], ["B", 0.2024, 0.2762, 0.8052], ["Nd", 0.0189, 0.2806, 0.4928], ["O", 0.1056, 0.0216, 0.7684], ["O", 0.2917, 0.9606, 0.9507], ["O", 0.9947, 0.2489, 0.7672], ["O", 0.8927, 0.8321, 0.7801], ["O", 0.4273, 0.669, 0.8798], ["O", 0.0606, 0.654, 0.7678], ["O", 0.748, 0.6805, 0.4647], ["O", 0.7946, 0.5787, 0.5406], ["O", 0.9813, 0.9392, 0.8591], ["O", 0.737, 0.0841, 0.631], ["N", 0.122, 0.1353, 0.9727], ["Nd", 0.3109, 0.7452, 0.9236], ["O", 0.1827, 0.3973, 0.8052], ["B", 0.3091, 0.0004, 0.9093], ["O", 0.0375, 0.7764, 0.5327], ["O", 0.2755, 0.1131, 0.8978], ["O", 0.5865, 0.878, 0.6682], ["Nd", 0.4709, 0.6986, 0.5184], ["O", 0.7693, 0.0911, 0.7673], ["Nd", 0.6937, 0.1519, 0.5223], ["O", 0.3775, 0.185, 0.5677], ["Nd", 0.3412, 0.5495, 0.831], ["O", 0.2776, 0.2196, 0.7794], ["O", 0.3316, 0.1003, 0.6961], ["Nd", 0.329, 0.364, 0.5359], ["Nd", 0.3195, 0.2227, 0.6386], ["O", 0.4919, 0.6906, 0.9558], ["O", 0.4639, 0.7084, 0.6789], ["O", 0.2208, 0.5651, 0.6672], ["O", 0.4574, 0.9864, 0.8058], ["N", 0.3496, 0.914, 0.8826], ["Nd", 0.9422, 0.1385, 0.6302], ["O", 0.0375, 0.0605, 0.4699], ["O", 0.6513, 0.143, 0.9813], ["Nd", 0.4392, 0.3148, 0.733], ["Nd", 0.7974, 0.907, 0.8918], ["B", 0.2917, 0.7946, 0.777], ["O", 0.4899, 0.2913, 0.9533], ["O", 0.1235, 0.3584, 0.8994], ["B", 0.609, 0.3976, 0.5621], ["O", 0.6658, 0.2183, 0.7016], ["O", 0.3441, 0.573, 0.5523], ["Nd", 0.0567, 0.5429, 0.9147], ["Nd", 0.1852, 0.5146, 0.7334], ["O", 0.1271, 0.4055, 0.5277], ["Nd", 0.8266, 0.7791, 0.5234], ["B", 0.2931, 0.8179, 0.5742], ["Nd", 0.9397, 0.0723, 0.8029], ["O", 0.7043, 0.7596, 0.7598], ["O", 0.9017, 0.221, 0.86], ["B", 0.7698, 0.8283, 0.7861], ["O", 0.6877, 0.3042, 0.5654], ["Nd", 0.6523, 0.9135, 0.5987], ["O", 0.702, 0.4028, 0.8731], ["Nd", 0.1333, 0.598, 0.5465], ["Nd", 0.6197, 0.0966, 0.8128], ["Nd", 0.5207, 0.8147, 0.8438], ["Nd", 0.1321, 0.9354, 0.518], ["Nd", 0.5123, 0.6594, 0.7479], ["O", 0.8112, 0.9909, 0.5416], ["N", 0.1272, 0.6252, 0.453], ["O", 0.2618, 0.7935, 0.6102], ["O", 0.9459, 0.7548, 0.689], ["Nd", 0.0614, 0.17, 0.8994], ["O", 0.9637, 0.5667, 0.8568], ["O", 0.2423, 0.3394, 0.7033], ["O", 0.9355, 0.4529, 0.4637], ["N", 0.875, 0.8774, 0.4508], ["Nd", 0.6475, 0.4308, 0.8079], ["O", 0.6253, 0.7966, 0.5399], ["B", 0.5512, 0.7645, 0.6576], ["O", 0.4336, 0.4221, 0.8705], ["O", 0.3824, 0.7375, 0.7954], ["Nd", 0.269, 0.0299, 0.8201], ["O", 0.5474, 0.2686, 0.7903], ["O", 0.9052, 0.1756, 0.5412], ["O", 0.7775, 0.2807, 0.4716], ["O", 0.5519, 0.4134, 0.5264], ["O", 0.0098, 0.012, 0.5683], ["O", 0.5471, 0.0613, 0.5583], ["O", 0.1816, 0.655, 0.8785], ["O", 0.1385, 0.9203, 0.6726], ["Nd", 0.7715, 0.6024, 0.6095], ["O", 0.1403, 0.6395, 0.9836], ["Nd", 0.8553, 0.3092, 0.723], ["Nd", 0.3297, 0.3238, 0.9132], ["O", 0.996, 0.4615, 0.7076], ["Nd", 0.0781, 0.4276, 0.644], ["O", 0.1172, 0.2184, 0.6465], ["N", 0.598, 0.4705, 0.7345], ["O", 0.9258, 0.2601, 0.9509], ["O", 0.8302, 0.7966, 0.5988], ["O", 0.5307, 0.5736, 0.4644], ["O", 0.9649, 0.7348, 0.9444], ["Nd", 0.1396, 0.164, 0.7193], ["B", 0.6675, 0.4979, 0.704], ["B", 0.445, 0.0882, 0.5788], ["O", 0.671, 0.755, 0.8884], ["O", 0.7198, 0.8892, 0.8176], ["O", 0.4663, 0.3535, 0.659], ["O", 0.7208, 0.4926, 0.9538], ["O", 0.2889, 0.8071, 0.7361], ["O", 0.3739, 0.5068, 0.7604], ["N", 0.0117, 0.5939, 0.6046], ["N", 0.7476, 0.5306, 0.6775], ["Nd", 0.5985, 0.5708, 0.9004], ["O", 0.6248, 0.119, 0.4497], ["O", 0.1428, 0.2047, 0.833], ["Nd", 0.7471, 0.2495, 0.9105], ["Nd", 0.876, 0.6232, 0.7356], ["Nd", 0.7303, 0.0332, 0.7018], ["O", 0.5905, 0.7161, 0.6223], ["O", 0.9219, 0.1039, 0.6963], ["O", 0.4161, 0.0285, 0.6135]]}, "definitions": "The barrier for holes is the channel's valence edge less the insulator's, and that for electrons is the insulator's conduction edge less the channel's. By our own rule, the glass's valence edge passes over one filled level for every 20 anions, which in oxides usually puts it 0.2 to 0.7 eV under the highest, and with nitrogen can put it further. Its conduction edge passes over up to as many empty levels that are spread over fewer than ten atoms.", "notes_on_the_results": {"why_null": "Most of this design's stacks have no gap, so charge can cross their interfaces and pin the line-up. The mean barriers are left null, as are those of each stack with no gap."}, "run_times": ["r²SCAN and HSE06 on the channel's crystal in our DFT code (8 atoms): 44 s on 16 vCPUs (Intel Xeon).", "melt, quench and vibrations of the glass with PET-MAD, 6 runs (97 atoms): 2,103 to 2,164 s each on 4 vCPUs (AMD EPYC).", "r²SCAN relaxation of the glass in our DFT code, 6 runs (97 atoms): 288 to 795 s each on 16 vCPUs (AMD EPYC).", "levels of the glass in our DFT code, once with HSE06 and twice with dielectric-dependent PBE0, 6 runs (97 atoms): 206 to 403 s each on 16 vCPUs (AMD EPYC, Intel Xeon).", "melt and quench of the insulator on the channel with PET-MAD, 10 runs (225 atoms): 506 to 1,384 s each on 16 vCPUs (AMD EPYC, Intel Xeon).", "r²SCAN relaxation of the stack in our DFT code, 10 runs (225 atoms): 424 to 738 s each on 16 vCPUs (AMD EPYC)."]}